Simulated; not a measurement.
{"formula": "KGdGe2O6", "space_group": "C2/c", "property": "magnetic ground state among collinear orders", "method": {"name": "r²SCAN", "program": "dft", "known_error": "On compounds whose moments are Gd's in our tests, it told rightly whether a magnet has a net moment or is an antiferromagnet in 74 of 88, and gave a net moment to 14 of the 68 antiferromagnets. Its competing phases and elements may have used any of our builds. Put on one zero, their energies agreed within 0.13 meV per atom in nine of ten, but about one magnetic run in fifty ended in another state."}, "notes": ["The moments are spins alone, and a site's is that within a sphere whose radius is about 0.4 of its atom's shortest bond.", "The gap in r²SCAN is typically 20 to 30% too narrow, by our tests."], "caution": "Some of these results are doubtful; see the notes after them.", "structure": {"cell": {"a": 10.643, "b": 10.02, "c": 5.675, "beta": 103.46}, "sites": [["K", "4e", 0, 0.1777, 0.25], ["Gd", "4e", 0, 0.6123, 0.25], ["Ge", "8f", 0.2171, 0.0855, 0.7794], ["O", "8f", 0.1148, 0.4271, 0.142], ["O", "8f", 0.1541, 0.0166, 0.0188], ["O", "8f", 0.1486, 0.2401, 0.7117]], "relaxed_in": "r²SCAN", "starting_structure": "a calculated one from the Open Quantum Materials Database"}, "values": {"magnetic_order": "antiferromagnetic", "kind_of_order_is_decided_in_this_method": true, "net_moment_μB_per_formula_unit": 0.0, "site_moments_μB": {"Gd": [6.83, -6.83]}, "list_of_orders": [{"order": "the ground state's order (spins opposed in all of the Gd–Gd pairs at 3.62 Å, all at 6.08 Å and none at 7.31 Å)", "energy_meV_per_magnetic_atom": -2.1}, {"order": "spins opposed in all of the Gd–Gd pairs at 3.62 Å, half at 6.08 Å and half at 7.31 Å", "energy_meV_per_magnetic_atom": -2.1}, {"order": "spins opposed in all of the Gd–Gd pairs at 3.62 Å, none at 6.08 Å and all at 7.31 Å", "energy_meV_per_magnetic_atom": -2.1}, {"order": "spins opposed in half of the Gd–Gd pairs at 3.62 Å, all at 6.08 Å and half at 7.31 Å", "energy_meV_per_magnetic_atom": -1.1}, {"order": "parallel spins", "energy_meV_per_magnetic_atom": 0}]}, "ground_state": {"method": "r²SCAN", "program": "dft", "energy_above_hull_meV_per_atom": 4}, "notes_on_the_results": {"notes": ["By their coarse meshes of k-points, the list's energies can be several meV off.", "Spins are opposed in all of the Gd–Gd pairs at 3.62 Å. The spins form alternating (001) layers, 2.8 Å apart.", "This is the lowest state found from ten collinear starts. The list's distances and energies, per Gd, are from rougher runs with fewer k-points, on the structure relaxed from parallel spins. With the full k-points, and relaxed only where that promised a gain, this state lies 2.1 meV per Gd below parallel spins. Relaxing this order promised next to no gain, so its structure is the one to which the parallel start relaxed. The list leaves out further states, from −1.1 up."]}}